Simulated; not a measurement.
{"formula": "ErSi", "space_group": "Cmcm", "property": "relaxed structure and ground state", "method": {"name": "r²SCAN0", "program": "our DFT code", "in_general": "The crystal is relaxed with density functional theory in our DFT code, a plane-wave PAW code, using r²SCAN0, a hybrid of r²SCAN with a quarter of exact exchange, with spin. DFT starts from a learned potential's guess (PET-MAD or PET-OMat) where that lies near the starting structure, and from the starting structure too where the guess goes far. A few collinear magnetic orders are tried wherever a moment survives, and the relaxation keeps the starting symmetry unless such an order lowers it. All this is at 0 K, for perfectly ordered crystals, without zero-point energy, spin–orbit coupling, a Hubbard U or long-range dispersion forces. Here r²SCAN relaxes each crystal first and searches its magnetic orders. r²SCAN0 then relaxes it again on a coarser k-mesh, and its energy is corrected to the usual mesh by the change that r²SCAN shows between the two. In HSE06, where we tested it, that leaves an error of about 2 meV per atom in an insulator, and up to 20 in a metal. Where both functionals give a crystal no moments and a gap of over 0.15 eV, and r²SCAN shows that the coarser mesh displaces its structure, that is corrected in the same way.", "caveats": ["Holding 4f in the core can leave false steps in formation energy against La and Lu, which keep it in the valence. We haven't measured them in r²SCAN0. A frozen 4f shell overstates the lanthanides' contraction. In our r²SCAN tests against measured cells, insulators' volumes were typically 2% too large with Pr or Nd and 1 to 2% too small with Dy to Tm, against 0.5% too large with Y, La or Lu.", "Our PAW files hold the 4f electrons of Er in the core, as those of a trivalent ion, so its 4f moments and levels are left out unless a method treats that shell by name."]}, "notes": ["Er is calculated as trivalent, with its 4f electrons held in the core, so their moment and levels are left out. Its PAW file is pslibrary's, regenerated by Quantum ESPRESSO 7.5's atomic code with an added f projector that was set by agreement with VASP.", "Holding 4f in the core can leave false steps in formation energy against La and Lu, which keep it in the valence. We haven't measured them in r²SCAN0. A frozen 4f shell overstates the lanthanides' contraction. In our r²SCAN tests against measured cells, insulators' volumes were typically 2% too large with Pr or Nd and 1 to 2% too small with Dy to Tm, against 0.5% too large with Y, La or Lu.", "r²SCAN0 began from r²SCAN's result, and ran on a coarser k-mesh. Its energy is corrected to the usual mesh by the change that r²SCAN shows between the two, which in a metal leaves it uncertain by 5 to 20 meV per atom."], "structure": {"cell": {"a": 4.214, "b": 10.392, "c": 3.772}, "sites": [["Er", "4c", 0, 0.1404, 0.25], ["Si", "4c", 0, 0.4231, 0.25]], "relaxed_in": "r²SCAN0", "starting_structure": "a measured one from the Crystallography Open Database", "before_relaxation": {"space_group": "Cmcm", "cell": {"a": 4.195, "b": 10.353, "c": 3.779}, "sites": [["Er", "4c", 0, 0.142, 0.25], ["Si", "4c", 0, 0.413, 0.25]]}}, "values": {"volume_Å3_per_atom": 20.65, "density_g_per_cm3": 7.86, "formation_energy_eV_per_atom": -0.908, "band_gap_eV": 0.0, "magnetic_order_without_4f_moments": "none"}, "measured": ["Measured at an unlisted temperature: a = 4.195 Å, b = 10.353 Å and c = 3.779 Å (Thuéry et al., Journal of Magnetism and Magnetic Materials 109, 197, 1992; COD 1528129). The relaxed volume is 0.6% larger. In the measured cell, the relaxed fractional coordinates put every atom within 0.11 Å of its measured place."], "notes_on_the_results": {"notes": ["Relaxed ErSi: space group Cmcm, 4 atoms in the primitive cell, 20.65 Å³ per atom, 7.86 g/cm³", "Neighbours: Er has 7 Si (4 at 2.90, 1 at 2.94 and 2 at 3.09 Å) and 6 Er (2 at 3.47 and 4 at 3.63 Å). Si has 2 Si at 2.47 Å (99° apart) and 7 Er (4 at 2.90, 1 at 2.94 and 2 at 3.09 Å).", "Formation energy: −0.908 eV per atom, from hcp Er (space group P6_3/mmc, with weak ferromagnetic 5d moments in r²SCAN0) and Si (space group Fd-3m).", "Magnetism: no moments. Er's 4f moment is left out, since its 4f electrons are held in the core. No lower state with moments came from a search in r²SCAN.", "r²SCAN had relaxed the crystal to 20.83 Å³ per atom.", "Band gap (r²SCAN0): none, so it is a metal."]}, "run_times": {"this_calculation": ["Our DFT code, r²SCAN single point, 12 runs: from 3 s (4 atoms, 432 k-points, light settings) to 32 s (4 atoms, 2,688 k-points) on 4 vCPUs, summing to 95 s.", "Our DFT code, r²SCAN single point, 2 runs (8 atoms, spin-polarised, light settings): 6 s (240 k-points) and 7 s (200 k-points) on 16 vCPUs.", "Our DFT code, r²SCAN relaxation (4 atoms, 448 k-points, 5 steps): 10 s on 4 vCPUs (AMD EPYC).", "Our DFT code, r²SCAN relaxation (4 atoms, 2,600 k-points, 5 steps): 15 s on 16 vCPUs (Intel Xeon).", "Our DFT code, r²SCAN0 relaxation (4 atoms, 256 k-points, 6 steps): 11 min on 16 vCPUs (Intel Xeon).", "Together these used 3.3 vCPU-hours."]}}